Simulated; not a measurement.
{"step": "Ni(CH2CHCH2)(Cp)* → Ni(CH2CHCH)(Cp)* + H*", "covered_by": "H*, 3 in the cell, or 2.6 a nm²", "abbreviations": {"Cp": "cyclopentadienyl, C5H5"}, "face": "NiSi(111)", "about": "Part of a network of reactions for the thermal atomic layer deposition of NiSi on itself. The slab was cut from the crystal at rev-vdW-DF2's lattice (a = 5.156, b = 3.364, c = 5.600 Å), and is 8.2 Å thick, with its lowest 57% of atoms held and Ni and Si outermost. In rev-vdW-DF2 it had the lowest surface energy, by only 1 to 3%, of 39 endings of 9 low-index faces that aren't polar, each in its smallest cell, at chemical potentials midway between those of the film's equilibria with its two neighbouring solids. In rev-vdW-DF2's tests of this slab with Cl, CO and an adatom, a finer k-mesh than the energies' moved an energy of adsorption by up to 0.01 eV (0.8%), a wider cell (where the site was the same) by 0.009 eV (0.7%), and more held layers by 0.03 eV (2.3%), where the percentages are of those energies' mean size.", "method": "Plane-wave PAW DFT in our DFT code. rev-vdW-DF2 made the structures and vibrations, from starts that learned potentials proposed, and r²SCAN+rVV10, optB88-vdW and RPBE are single points on those structures. optB88-vdW is close kin to rev-vdW-DF2, so their agreement shows little. RPBE has no dispersion, so it binds large fragments too weakly, to the slab and to each other. A star marks what is adsorbed. Energies are electronic, with no zero-point energy unless they say so. PET-MAD ran with D3 dispersion. The slab is Ni42Si48, with its lowest 51 atoms held, in a cell of 1.16 nm² by 27.5 Å, with a dipole correction. Its k-mesh is 2×2 shifted for structures and 3×3 shifted for energies, which are extrapolated from a Gaussian smearing of 0.2 eV. Each energy had a search for lower electronic states. rev-vdW-DF2's also tested for a magnet, and the other methods have spin only where it found one. In a bond or a structure the slab's atoms are marked (s) and the layer's (l), and z is from the slab's highest atom under the layer alone. Atoms count as bonded within 1.22 times the sum of their covalent radii plus 0.1 Å, and hollows of different stacking aren't told apart. Wavenumbers are with the slab held still, so by the reduced mass the stretch of a bond to one of its atoms is too low, by up to about half where that atom is much the lighter. The layer is held still too, so the stretch of a heavy atom's bond to one of its light atoms can be several times too low. The layer's copies are spectators, and whatever the equation names is added to them. Every structure has that same count, which stay whole on the slab but are arranged anew, and its energy is taken against the layer alone, as its own search arranged it, which needn't be the lowest way. What is added can squeeze the spectators into the rest of a small cell, which can cost more than on a wide face at this coverage. Only a metal atom that is added, bare or in a complex, may bond to spectators, and not if one of its ligands is their like. Any other bond to one counts as another species, and so as another step. Whether such a layer would form, or last at a process's temperature, isn't tested here. Each reactant and product is at its lowest found, in a cell of its own with the whole layer. But Ni(CH2CHCH2)(Cp)* was sought by landing the free molecule, so a lower form may lie behind a barrier. A path may pass through such a form, and the values still count from the given one.", "the_layer_alone_in_rev-vdW-DF2": {"copies_by_their_bonds": {"H to 1 Si": 3}}, "search": "The learned potential PET-MAD began 18 scans and 40 guesses with the bonds half made, tried tops in 96 further arrangements of the spectators, and refined the lowest. A further search put DFT's top on the clean face among the spectators. DFT tried only the lowest few paths, and a lower one may exist. Moves between sites, of the spectators too, are taken to be faster than the step.", "known_errors": ["Against 15 barriers of small molecules on Ru, Rh, Ir and NiAl, derived from measurements (three are those of functionals that match molecular beams, one of them RPBE), the mean absolute error was 0.41 eV (46% of the mean size) in rev-vdW-DF2, 0.50 (55%) in r²SCAN+rVV10, 0.35 (39%) in optB88-vdW and 0.16 (18%) in RPBE. On average rev-vdW-DF2 put the 7 from the gas 0.56 eV (77%) too low, the 5 splittings on the surface 0.29 eV (31%) too low and the 3 recombinations 0.28 eV (22%) too high. In rev-vdW-DF2, 29 differences between them of over 0.2 eV (0.87 on average) were 58% off, and 86% had the right sign. So rev-vdW-DF2 missed our pass mark (0.2 eV and 25%, with differences under 50% off and 85% right in sign). RPBE met it. Trends between faces are barely tested. No measured case had a halogen, a precursor or a large ligand, or was on Mo or a silicide.", "In all 26 whole reactions that were checked against tabulated enthalpies (of metal halides, carbonyls and RuO₄), all four methods put the way from the gaseous precursor to the film too far uphill, by a mean 1.6 to 1.9 eV a molecule (47% to 57% of the mean size). Their spread doesn't show this error, and how it's shared among the steps is unknown.", "That check is of clean faces. Among spectators only two values were checked, water's binding among O on Ru and CO's barrier to burning among O on Rh (with 0.44 of a layer, against the measured 0.5), and the mean absolute error was 0.18 eV (20% of the mean size) in rev-vdW-DF2, 0.33 (37%) in r²SCAN+rVV10, 0.18 (21%) in optB88-vdW and 0.27 (30%) in RPBE. These are too few for a pass.", "A lower arrangement may exist. A fragment that is no step's reactant has seldom had such a start.", "Of 161 random states and tops on covered faces, a search twice as long from another seed found one lower by over 0.1 eV for 29 (18%), by 1.12 eV at most, and only a higher one for 25. It found one for 1 of the 2 that had none.", "In 14 random cases with no spin in the narrower cells, VASP's r²SCAN+rVV10 gave the saddles' heights over their two ends within 0.008 eV of this program's on average (1.0% of their mean size), and 0.04 eV at worst."], "outcome": "The top is a saddle that was converged on DFT's forces, with a negative curvature along its mode. DFT relaxations from its two sides gave the structures before and after it. Those could stop at 0.05 eV/Å, so either may be a shelf and no true minimum.", "top_above_the_reactants_eV": {"covered": {"rev-vdW-DF2": 1.12, "r²SCAN+rVV10": 1.04, "optB88-vdW": 1.3, "RPBE": 1.43, "range": "0.39 eV, 32% of their mean size (0.26 eV without RPBE)"}, "clean": {"rev-vdW-DF2": 1.24, "r²SCAN+rVV10": 1.25, "optB88-vdW": 1.41, "RPBE": 1.43}}, "top_above_the_free_molecule_eV": {"covered": {"rev-vdW-DF2": -0.1, "r²SCAN+rVV10": -0.3, "optB88-vdW": -0.05, "RPBE": 1.54, "range": "1.84 eV, 370% of their mean size (0.25 eV without RPBE)", "signs": "differ, but only by RPBE's"}, "clean": {"rev-vdW-DF2": -0.68, "r²SCAN+rVV10": -0.9, "optB88-vdW": -0.63, "RPBE": 0.86}}, "rise_of_the_top_from_the_clean_face_eV": {"rev-vdW-DF2": 0.58, "r²SCAN+rVV10": 0.59, "optB88-vdW": 0.59, "RPBE": 0.68, "range": "0.10 eV, 16% of their mean size (0.01 eV without RPBE)", "signs": "agree"}, "entrance": "PET-MAD pressed the molecule through the layer onto the slab and lifted it off in several ways, and DFT relaxed only the highest point of the lowest one or two, with the height of its centre held and springs that keep its bonds from stretching far, which can raise it. A point whose layer then moved by over 0.8 Å is passed over, so the easiest way in may be lower. It lay 2.3 Å from the slab, and at -0.29 eV against the free molecule in rev-vdW-DF2. So no clear barrier over the gas was seen, but the potential may hide one further in.", "rates": {"about": "By transition-state theory, at kT/h over the highest in free energy of the top and the two sides, with no tunnelling, diffusion or count of equivalent paths. Where two fragments meet, a constant is per site, and is to be multiplied by both coverages. The adsorbate's atoms vibrate harmonically on a rigid slab, with imaginary modes and those under 50 cm⁻¹ raised to that, which understates the entropy of what is loosely bound. They leave out the layer's own vibrations and the entropy of its arrangements. The products apart have no energy here, so no rise to them is counted.", "°C": [200, 300, 400], "forward": {"rev-vdW-DF2_zero_point_change_to_the_top_eV": -0.16, "rev-vdW-DF2_prefactor_over_the_top_at_300_°C_per_s": "3.0e+12", "log10_rate_constant_per_s": {"rev-vdW-DF2": [2.2, 4.1, 5.4], "r²SCAN+rVV10": [3.1, 4.8, 6.0], "optB88-vdW": [0.3, 2.5, 4.0], "RPBE": [-1.1, 1.3, 3.0], "range": [4.2, 3.5, 3.0], "range_without_RPBE": [2.8, 2.3, 2.0]}}, "from_the_gas": {"about": "Of an ideal gas that is trapped at every collision, and then either leaves or takes this step, on 15 sites a nm². It assumes a free way to where the path begins, which may be a ready hole in the layer, so the real chance may be orders of magnitude lower.", "collisions_per_site_and_s_at_10_Pa": [6300.0, 5700.0, 5300.0], "log10_chance_per_collision_if_the_way_in_is_free": {"rev-vdW-DF2": [-3.7, -3.9, -4.1], "r²SCAN+rVV10": [-1.5, -2.2, -2.6], "optB88-vdW": [-4.3, -4.4, -4.5], "RPBE": [-21.2, -18.4, -16.4], "range": [19.7, 16.2, 13.8], "range_without_RPBE": [2.8, 2.2, 1.9]}}}, "in_rev-vdW-DF2": {"apart": {"Ni(CH2CHCH2)(Cp)*": "Ni to 1 Si; C to 1 Si", "H*": "H to 1 Si"}, "along_the_path": {"before": {"eV_against_the_top_on_the_structures_mesh": -1.07, "parting_C7–H8_Å": 1.09, "bonded": "Ni to 1 Si; C to 1 Si"}, "top": {"eV_against_the_top_on_the_structures_mesh": 0.0, "parting_C7–H8_Å": 1.64, "bonded": "Ni to 1 Ni and 1 Si; C to 1 Si; C to 1 Ni; H to 1 Ni"}, "after": {"eV_against_the_top_on_the_structures_mesh": -0.19, "parting_C7–H8_Å": 2.3, "bonded": "Ni to 1 Si; C to 1 Si; C to 1 Ni; H to 1 Ni and 1 Si"}}, "at_the_top": {"bonds_to_the_slab_Å": {"Ni1–Si(s)": [2.28], "Ni1–Ni(s)": [2.73], "C2–Si(s)": [1.91], "C7–Ni(s)": [2.02], "H8–Ni(s)": [1.51]}, "own_bonds_Å": {"Ni1–C5": 2.11, "C2–C5": 1.51, "Ni1–C7": 2.01, "C5–C7": 1.4, "Ni1–C10": 2.12, "Ni1–C12": 2.22, "C10–C12": 1.42, "Ni1–C14": 2.26, "C12–C14": 1.43, "Ni1–C16": 2.19, "C14–C16": 1.41, "Ni1–C18": 2.06, "C10–C18": 1.44, "C16–C18": 1.44}, "bader_charge_e": -0.9, "bader_charges_e": {"Ni1": 0.32, "C2": -0.63, "C5": -0.08, "C7": -0.29, "C10": -0.1, "C12": -0.08, "C14": -0.09, "C16": -0.09, "C18": -0.13}, "work_function_eV": {"the_layer_alone": 4.91, "with_it": 3.91}, "wavenumbers_cm-1": "843i 45 64 86 107 126 146 166 215 243 260 319 357 402 469 484 516 558 574 659 661 761 784 802 813 817 819 873 880 904 949 983 998 1038 1041 1070 1086 1112 1178 1235 1239 1322 1336 1355 1395 1400 1427 1735 2914 2947 2984 3018 3085 3125 3136 3146 3153", "to_the_nearest_spectators_Å": ["H8–H(l) 2.26", "H3–H(l) 3.07", "H9–H(l) 3.89"], "structure_Å": "Ni1 0.00 0.00 2.00; C2 -0.97 -2.96 1.83; H3 -0.97 -3.91 2.38; H4 -1.98 -2.52 1.98; C5 0.13 -2.08 2.34; H6 0.33 -2.17 3.42; C7 1.18 -1.57 1.56; H8 1.84 -2.60 0.47; H9 2.13 -1.32 2.06; C10 -1.47 1.00 3.15; H11 -2.53 0.95 2.92; C12 -0.76 0.20 4.08; H13 -1.18 -0.60 4.67; C14 0.61 0.63 4.08; H15 1.41 0.18 4.67; C16 0.76 1.69 3.17; H17 1.67 2.24 2.95; C18 -0.53 1.91 2.57; H19 -0.78 2.71 1.87; Si(s) -0.78 0.14 -0.14; Ni(s) 1.41 0.90 -0.16; Si(s) -0.75 -3.28 -0.04; Ni(s) 1.04 -1.70 -0.45; H(l) 4.01 -2.81 1.10; H(l) -2.79 -6.11 1.25; H(l) 5.74 0.01 1.48"}}, "notes": ["In RPBE the reactant lies above the free molecule at this structure, so barriers and rates from that state mean little there."], "notes_on_the_results": {"doubts": ["The top, with the layer, moves an atom of the slab by about 0.82 Å, so it doesn't simply lie on the face as that was cut."]}, "run_times": ["a search for a fragment's layers with the learned potential PET-MAD (117 atoms): 1,780 s on 16 vCPUs (AMD EPYC).", "anneals by molecular dynamics, and relaxations with a learned potential, and not DFT (93 atoms): 86 s on one shared H100.", "relaxations with a learned potential, and not DFT (93 atoms): 1 s on one shared H100.", "rev-vdW-DF2 relaxation of a slab in our DFT code, 5 runs (93 atoms): 55 to 220 s each on 16 vCPUs (AMD EPYC, Intel Xeon).", "rev-vdW-DF2 single point on a slab in our DFT code, with a search for lower electronic states, 4 runs (93 to 112 atoms): 51 to 983 s each on 16 vCPUs (AMD EPYC, Intel Xeon).", "a search for a fragment's poses with the learned potential PET-MAD (109 atoms): 1,691 s on 16 vCPUs (AMD EPYC).", "a search for a step's saddles with the learned potential PET-MAD, 3 runs (109 to 112 atoms): 850 to 2,919 s each on 16 vCPUs (AMD EPYC, Intel Xeon).", "a search for a fragment's poses among spectators with the learned potential PET-MAD (112 atoms): 1,094 s on 16 vCPUs (AMD EPYC).", "rev-vdW-DF2 search for a saddle and its ends in our DFT code, with the learned potential PET-MAD choosing the steps, 3 runs (112 atoms): 453 to 1,726 s each on 16 vCPUs (AMD EPYC, Intel Xeon).", "r²SCAN+rVV10 single point on a slab in our DFT code, with a search for lower electronic states, 2 runs (93 to 112 atoms): 192 to 245 s each on 16 vCPUs (AMD EPYC, Intel Xeon).", "optB88-vdW single point on a slab in our DFT code, with a search for lower electronic states, 2 runs (93 to 112 atoms): 49 to 157 s each on 16 vCPUs (AMD EPYC, Intel Xeon).", "RPBE single point on a slab in our DFT code, with a search for lower electronic states, 2 runs (93 to 112 atoms): 46 to 47 s each on 16 vCPUs (AMD EPYC).", "rev-vdW-DF2 force constants of an adsorbate by finite differences in our DFT code, 4 runs (112 atoms): 573 to 850 s each on 16 vCPUs (AMD EPYC, Intel Xeon)."]}